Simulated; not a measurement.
{"formula": "Hf2Fe3Ga4", "space_group": "Fmmm", "property": "electric field gradients and quadrupole couplings", "method": {"name": "r²SCAN", "program": "dft", "known_error": "In our tests on 74 crystals, none a known magnet or with a U, 83 quadrupole couplings lay typically 10% from the measured ones, but small ones can be far off, and in four salts with nearly degenerate d orbitals Fe's Mössbauer splittings were mostly 1.6 to 3 times too large."}, "notes": ["The gradients are for atoms at rest. Vzz is the tensor's principal value of largest size. A coupling is the size of eQVzz/h, for the isotope's tabulated quadrupole moment Q (Stone, IAEA, INDC(NDS)-0833, 2021). A site's number counts its element's sites in the structure's order.", "Spin–orbit coupling is left out, which can move the gradients at and beside Hf. In our tests it moved some heavy elements' by next to nothing, and Bi's in Bi₂Se₃ by over half.", "The gradients are those of the magnetic state, whose order, uneven filling of the orbitals or slight distortion can give a site a gradient or an asymmetry that the structure's symmetry forbids. Where it makes a site's atoms differ, the largest is given. An NQR line leaves out the hyperfine field of that order, which would split it.", "The remaining notes are on the crystal's structure and ground state.", "r²SCAN puts the magnetic metals Cr, Fe and Co too low in energy beside many of their compounds, so one that has been made can seem unstable, most of all where that element is among its competing phases.", "r²SCAN can give a metal moments that are too large, or that the real one lacks, and can choose the wrong order."], "caution": "Some of these results are doubtful; see the notes after them.", "structure": {"cell": {"a": 5.027, "b": 8.627, "c": 12.401}, "sites": [["Hf", "8i", 0, 0, 0.3761], ["Fe", "4a", 0, 0, 0], ["Fe", "8e", 0.25, 0.25, 0], ["Ga", "16m", 0, 0.1634, 0.1691]], "relaxed_in": "r²SCAN", "starting_structure": "a calculated one from the Alexandria database"}, "values": {"sites": {"Hf": {"Vzz_1e21_V_per_m2": -5.58, "asymmetry": 0.35, "isotope": "177Hf", "quadrupole_coupling_size_MHz": 455, "highest_NQR_line_MHz": 96.2}, "Fe1": {"Vzz_1e21_V_per_m2": 5.74, "asymmetry": 0.53}, "Fe2": {"Vzz_1e21_V_per_m2": 3.53, "asymmetry": 0.79}, "Ga": {"Vzz_1e21_V_per_m2": -7.21, "asymmetry": 0.6, "Vzz_axis": "along c", "isotope": "69Ga", "quadrupole_coupling_size_MHz": 29.8, "highest_NQR_line_MHz": 15.8}}}, "ground_state": {"method": "r²SCAN", "program": "dft", "energy_above_hull_meV_per_atom": 21, "magnetic_order": "ferromagnetic"}, "notes_on_the_results": {"notes": ["By Löwdin's projections, Ga's p orbital along the axis of Vzz holds 0.91 electrons, and the two across it 0.76 each on average. These counts move charge from anions to cations, so they compare only between sites with like neighbours, and to about 0.03 electron. In our tests an imbalance of under 0.2 electron followed the gradient poorly.", "At Hf, Fe1 and Fe2, a coarser mesh of k-points may change the gradient by up to a quarter, or by 0.04 × 10²¹ V/m² where it is small."]}, "run_times": {"this_property": ["r²SCAN single point with electric field gradients, 2 runs (9 atoms, spin-polarised): 64 s (1,536 k-points) and 1.8 min (3,072 k-points) on 16 vCPUs (AMD EPYC).", "r²SCAN single point (9 atoms, 672 k-points, spin-polarised): 40 s on 16 vCPUs (AMD EPYC).", "Together these used 56 vCPU-minutes."]}}